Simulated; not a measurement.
{"material": "amorphous Hf₀.₅Ti₀.₅O₁.₄₅N₀.₃₆ on Si", "family": "amorphous insulators on silicon, germanium and other cubic channels", "design": {"channel": "Si", "host": "Hf", "guest": "Ti", "share": 0.5, "nitrogen": 0.2}, "what": "one periodic stack of amorphous Hf₀.₅Ti₀.₅O₁.₄₅N₀.₃₆ and Si(001), with two interfaces", "formula": "Hf21Ti21N18O73Si88", "method": "A stack is periodic, with two abrupt interfaces on Si(001), and has no native oxide, interlayer, hydrogen or fixed charge. The insulator has just enough extra anions to take the electrons of the faces' cut bonds. The insulator was melted and quenched between the faces by the learned potential PET-MAD, with every mass set to 25 u, under restraints that keep the channel whole, its back bonds free of anions, the anions apart and the film unpolarised. Then r²SCAN relaxed it for up to about eight steps at one k-point, with the channel's inner planes held, and lined up the two sides by the potentials at their atoms. The insulator's edges are medians over 6 cells of the glass alone, which PET-MAD quenched and r²SCAN relaxed. They are from PBE0 with 1/ε∞ of exact exchange, in one snapshot of PET-MAD's zero-point and 300 K vibrations. The channel's edges are HSE06's at r²SCAN's lattice, with the valence edge raised as spin–orbit coupling raises r²SCAN's. The code is our DFT code, but for the channel's lattice and spin–orbit shift and the glass's ε∞, which are VASP's.", "check_against_measurements": {"summary": "This method failed its check, against internal photoemission from one group on 12 channels and photoemission from seven groups on silicon. Between channels, a change in the insulator's conduction edge over the channel's valence edge was 0.68 eV off (root mean square), where 0.5 was allowed and predicting no change gives 0.70. A change of insulator was 0.69 eV off for electrons, against 0.64, and 0.87 for holes, against 0.92. Without silica, both were about twice as far off as predicting no change. Against internal photoemission, the conduction edges of insulators other than silica lay 0.5 eV too low on silicon, on average, and 0.5 eV too high on germanium. Barriers for holes were 0.7 eV too high on average, and Al₂O₃'s and HfO₂'s on silicon 0.9 to 2.3 eV too high. Nine of the alloy channels weren't compared, SiGe among them. The channel's gap, which the barrier for electrons subtracts, is unchecked, as are the density, the permittivity and the bonds.", "properties": {}}, "caveats": ["The potential feels no long-range field, and it sets where the ions near the interface end up, and so the interface's dipole. Melting eight pairs again in r²SCAN moved their mean barriers by up to 0.7 eV, and the standard errors leave that out.", "A stack has a gap if r²SCAN gives it over 0.3 eV at its one k-point. The others are averaged in, and the mean is unsound if they are the majority.", "By our own rule, a cell is partly crystallised if its cations' strongest Bragg peak is over half a perfect crystal's. Glassy ones have 0.15 to 0.4 of it, and some lie between.", "The hybrid's gaps of these glasses can miss those of real films by about 2 eV either way. Silica's is 9.9 eV against a measured 8.9 (Afanas'ev and Stesmans, 2000)."], "against_photoemission": "This very pair wasn't compared. In the check's Al₂Hf₂O₇ on Si, the insulator's conduction edge over the channel's valence edge is 0.76 eV below one group's measured value, and the barrier for holes is 1.77 eV above one group's measured value. In the check's HfO₂ on Si, the insulator's conduction edge over the channel's valence edge is 0.65 eV below the median of 3 series of measurements (whose values span 0.1 eV), and the barrier for holes is 1.12 eV above the median of 6 series of measurements (whose values span 0.6 eV). In the check's Hf₀.₇Si₀.₃O₂ on Si, the insulator's conduction edge over the channel's valence edge is 0.37 eV below the median of 2 series of measurements (whose values span 0.5 eV), and the barrier for holes is 1.20 eV above the median of 2 series of measurements (whose values span 0.6 eV). In the check's Hf₀.₉Si₀.₁O₂ on Si, the insulator's conduction edge over the channel's valence edge is 0.25 eV below one group's measured value, and the barrier for holes is 0.63 eV above one group's measured value. In the check's TiO₂ on Si, the barrier for holes is 1.13 eV above one group's measured value. Nitrogen moves the valence edge, and this design may miss by another amount.", "this_stack": {"electron_barrier_ev": null, "hole_barrier_ev": null, "r2scan_gap_at_one_k_point_ev": 0.25}, "mean_of_all_stacks": {"electron_barrier_ev": null, "hole_barrier_ev": null, "percent_with_a_gap": 40.0}, "partly_crystallised": false, "strongest_bragg_peak_of_the_cations": 0.246, "mean_atom_of_the_channel_faces": {"bonds_to_insulator_anions": 2.0, "bonds_to_insulator_cations": 0.062, "bonds_along_the_face": 0.0, "share_with_under_four_bonds": 0.0}, "largest_force_left_ev_angstrom": 0.113, "quench_ps": 13.8, "structure_from_learned_potential": {"lattice_angstrom": [[10.88, 0.0, 0.0], [0.0, 10.88, 0.0], [0.0, 0.0, 29.924]], "sites_fractional": [["Si", 0.9658, 0.9831, 0.4585], ["Si", 0.2857, 0.2575, 0.4528], ["Si", 0.9899, 0.4705, 0.4549], ["Si", 0.2631, 0.785, 0.4565], ["Si", 0.4976, 0.97, 0.4513], ["Si", 0.7655, 0.2737, 0.4609], ["Si", 0.4822, 0.4739, 0.4544], ["Si", 0.7688, 0.7779, 0.4503], ["Si", 0.1309, 0.3636, 0.4099], ["Si", 0.3907, 0.1201, 0.4076], ["Si", 0.1169, 0.8832, 0.4111], ["Si", 0.3686, 0.6261, 0.4141], ["Si", 0.6281, 0.373, 0.4101], ["Si", 0.8674, 0.1274, 0.4124], ["Si", 0.6275, 0.8685, 0.402], ["Si", 0.8833, 0.6242, 0.4126], ["Si", 0.9983, 0.2454, 0.3648], ["Si", 0.2491, 0.0024, 0.3647], ["Si", 0.002, 0.7507, 0.3648], ["Si", 0.2487, 0.5, 0.3655], ["Si", 0.5056, 0.2511, 0.3628], ["Si", 0.7506, 0.0048, 0.3628], ["Si", 0.4942, 0.7414, 0.3633], ["Si", 0.7523, 0.5035, 0.3655], ["Si", 0.125, 0.125, 0.3181], ["Si", 0.375, 0.375, 0.3181], ["Si", 0.125, 0.625, 0.3181], ["Si", 0.375, 0.875, 0.3181], ["Si", 0.625, 0.125, 0.3181], ["Si", 0.875, 0.375, 0.3181], ["Si", 0.625, 0.625, 0.3181], ["Si", 0.875, 0.875, 0.3181], ["Si", 0.0, 0.0, 0.2727], ["Si", 0.25, 0.25, 0.2727], ["Si", 0.0, 0.5, 0.2727], ["Si", 0.25, 0.75, 0.2727], ["Si", 0.5, 0.0, 0.2727], ["Si", 0.75, 0.25, 0.2727], ["Si", 0.5, 0.5, 0.2727], ["Si", 0.75, 0.75, 0.2727], ["Si", 0.125, 0.375, 0.2272], ["Si", 0.375, 0.125, 0.2272], ["Si", 0.125, 0.875, 0.2272], ["Si", 0.375, 0.625, 0.2272], ["Si", 0.625, 0.375, 0.2272], ["Si", 0.875, 0.125, 0.2272], ["Si", 0.625, 0.875, 0.2272], ["Si", 0.875, 0.625, 0.2272], ["Si", 0.0, 0.25, 0.1818], ["Si", 0.25, 0.0, 0.1818], ["Si", 0.0, 0.75, 0.1818], ["Si", 0.25, 0.5, 0.1818], ["Si", 0.5, 0.25, 0.1818], ["Si", 0.75, 0.0, 0.1818], ["Si", 0.5, 0.75, 0.1818], ["Si", 0.75, 0.5, 0.1818], ["Si", 0.125, 0.125, 0.1363], ["Si", 0.375, 0.375, 0.1363], ["Si", 0.125, 0.625, 0.1363], ["Si", 0.375, 0.875, 0.1363], ["Si", 0.625, 0.125, 0.1363], ["Si", 0.875, 0.375, 0.1363], ["Si", 0.625, 0.625, 0.1363], ["Si", 0.875, 0.875, 0.1363], ["Si", 0.9997, 0.0022, 0.089], ["Si", 0.2473, 0.2542, 0.0878], ["Si", 0.9993, 0.5054, 0.0885], ["Si", 0.2484, 0.752, 0.091], ["Si", 0.499, 0.9992, 0.088], ["Si", 0.7419, 0.2566, 0.0954], ["Si", 0.4971, 0.5035, 0.0897], ["Si", 0.7533, 0.7501, 0.0877], ["Si", 0.1273, 0.3868, 0.0412], ["Si", 0.3715, 0.128, 0.0416], ["Si", 0.1317, 0.876, 0.0425], ["Si", 0.3702, 0.6287, 0.0442], ["Si", 0.6237, 0.3735, 0.047], ["Si", 0.8658, 0.1413, 0.051], ["Si", 0.6286, 0.8733, 0.0411], ["Si", 0.8767, 0.6269, 0.0386], ["Si", 0.9691, 0.2821, 0.0034], ["Si", 0.2799, 0.9792, 0.9936], ["Si", 0.0295, 0.7343, 0.9931], ["Si", 0.2405, 0.5263, 0.9918], ["Si", 0.5191, 0.2352, 0.9983], ["Si", 0.73, 0.038, 0.002], ["Si", 0.4791, 0.764, 0.9966], ["Si", 0.7616, 0.4715, 0.9985], ["Ti", 0.092, 0.4122, 0.5529], ["Ti", 0.2445, 0.2317, 0.704], ["Hf", 0.5274, 0.0248, 0.8332], ["O", 0.0816, 0.2865, 0.6873], ["N", 0.0189, 0.53, 0.698], ["O", 0.363, 0.4335, 0.6341], ["O", 0.784, 0.4325, 0.8314], ["O", 0.1059, 0.657, 0.8636], ["O", 0.0872, 0.8875, 0.8428], ["O", 0.376, 0.6326, 0.8477], ["N", 0.8757, 0.3823, 0.9746], ["N", 0.5782, 0.0019, 0.4988], ["N", 0.4046, 0.9376, 0.7021], ["Hf", 0.4005, 0.2677, 0.8874], ["Hf", 0.553, 0.145, 0.542], ["Hf", 0.3096, 0.7887, 0.6646], ["Ti", 0.9517, 0.3969, 0.7273], ["O", 0.3852, 0.8784, 0.6121], ["O", 0.3829, 0.3669, 0.4696], ["O", 0.7322, 0.7807, 0.7334], ["Ti", 0.6715, 0.2667, 0.7014], ["N", 0.3157, 0.5051, 0.9415], ["Ti", 0.09, 0.616, 0.642], ["O", 0.5036, 0.4384, 0.8818], ["Ti", 0.7872, 0.5783, 0.8032], ["O", 0.2977, 0.837, 0.8933], ["O", 0.6225, 0.8889, 0.6579], ["O", 0.4038, 0.1126, 0.583], ["Hf", 0.7329, 0.249, 0.8262], ["O", 0.6267, 0.27, 0.7604], ["O", 0.0338, 0.1781, 0.9736], ["O", 0.6246, 0.1243, 0.6713], ["O", 0.0149, 0.3769, 0.8797], ["O", 0.5575, 0.5192, 0.5012], ["Hf", 0.8521, 0.4136, 0.9042], ["Ti", 0.3645, 0.2905, 0.6032], ["Ti", 0.6181, 0.4352, 0.5555], ["O", 0.8567, 0.9333, 0.5877], ["O", 0.2251, 0.3077, 0.5689], ["O", 0.0544, 0.4995, 0.6022], ["O", 0.4696, 0.3027, 0.9522], ["Ti", 0.7701, 0.0253, 0.634], ["N", 0.4072, 0.8973, 0.9775], ["O", 0.5677, 0.8859, 0.8714], ["O", 0.9162, 0.9568, 0.7714], ["O", 0.1608, 0.948, 0.5651], ["Ti", 0.3009, 0.0005, 0.7527], ["O", 0.5723, 0.579, 0.5863], ["O", 0.183, 0.8805, 0.7596], ["O", 0.446, 0.7453, 0.7608], ["O", 0.363, 0.17, 0.7495], ["Hf", 0.131, 0.1318, 0.5454], ["Ti", 0.0395, 0.9423, 0.722], ["O", 0.2016, 0.7611, 0.5051], ["N", 0.5076, 0.3215, 0.5697], ["O", 0.8721, 0.3811, 0.4663], ["N", 0.1874, 0.7345, 0.6074], ["O", 0.8173, 0.0045, 0.9603], ["O", 0.1492, 0.895, 0.6719], ["N", 0.9928, 0.8107, 0.9458], ["O", 0.8462, 0.5977, 0.8961], ["O", 0.2015, 0.009, 0.9476], ["Ti", 0.1779, 0.5116, 0.7344], ["O", 0.8181, 0.5157, 0.744], ["O", 0.7414, 0.6446, 0.6555], ["N", 0.4912, 0.6957, 0.9416], ["O", 0.8455, 0.8865, 0.858], ["O", 0.4132, 0.738, 0.5374], ["O", 0.9161, 0.2182, 0.8155], ["Ti", 0.4549, 0.8512, 0.9167], ["Ti", 0.8335, 0.2752, 0.5638], ["O", 0.3066, 0.3458, 0.8262], ["O", 0.9654, 0.7311, 0.6439], ["O", 0.4932, 0.4998, 0.766], ["Hf", 0.7568, 0.8595, 0.7974], ["O", 0.5831, 0.3947, 0.6817], ["O", 0.3762, 0.884, 0.4627], ["O", 0.0644, 0.5012, 0.5012], ["O", 0.6521, 0.6844, 0.8129], ["N", 0.4838, 0.6895, 0.6745], ["N", 0.8321, 0.1788, 0.6181], ["O", 0.8435, 0.2771, 0.7021], ["N", 0.9024, 0.6998, 0.8063], ["O", 0.0214, 0.0545, 0.5012], ["O", 0.3489, 0.1847, 0.6584], ["O", 0.0241, 0.0611, 0.8928], ["O", 0.4129, 0.0738, 0.8896], ["Hf", 0.4744, 0.0269, 0.6411], ["N", 0.3071, 0.3916, 0.7259], ["O", 0.2242, 0.2146, 0.8871], ["Hf", 0.9997, 0.0068, 0.953], ["Ti", 0.5001, 0.5022, 0.9349], ["N", 0.9967, 0.2764, 0.5461], ["Hf", 0.2205, 0.0224, 0.8739], ["Hf", 0.0389, 0.9042, 0.6178], ["O", 0.7253, 0.0589, 0.8227], ["Ti", 0.614, 0.7188, 0.633], ["N", 0.8527, 0.8874, 0.479], ["Hf", 0.4363, 0.504, 0.6882], ["Hf", 0.9491, 0.039, 0.8319], ["Ti", 0.5581, 0.6811, 0.535], ["Hf", 0.9428, 0.7435, 0.8844], ["O", 0.1276, 0.1117, 0.819], ["O", 0.351, 0.9905, 0.8122], ["O", 0.5877, 0.9317, 0.7738], ["O", 0.6207, 0.1308, 0.9842], ["Ti", 0.4858, 0.6374, 0.8024], ["O", 0.1593, 0.0852, 0.7246], ["O", 0.7468, 0.2671, 0.89], ["O", 0.2415, 0.6147, 0.6847], ["N", 0.7136, 0.2446, 0.5155], ["O", 0.6416, 0.7924, 0.5739], ["O", 0.0719, 0.3921, 0.7715], ["Ti", 0.9722, 0.1706, 0.657], ["Hf", 0.0877, 0.7504, 0.7967], ["Hf", 0.8651, 0.6704, 0.7044], ["O", 0.1386, 0.6343, 0.9749], ["O", 0.6773, 0.7462, 0.4939], ["Hf", 0.2623, 0.6517, 0.8974], ["O", 0.2469, 0.1775, 0.496], ["N", 0.9229, 0.0057, 0.6731], ["Ti", 0.2652, 0.8107, 0.5612], ["O", 0.0057, 0.7744, 0.7298], ["O", 0.0767, 0.1057, 0.6146], ["O", 0.2031, 0.6167, 0.7774], ["O", 0.6376, 0.0399, 0.5862], ["O", 0.7757, 0.4247, 0.5774], ["Hf", 0.1135, 0.2933, 0.8347], ["Ti", 0.5488, 0.8375, 0.7219], ["Hf", 0.7253, 0.9123, 0.5336], ["O", 0.5218, 0.2216, 0.8339], ["O", 0.6669, 0.4959, 0.9559], ["Hf", 0.4338, 0.3229, 0.779]]}, "structure_after_r2scan": {"lattice_angstrom": [[10.88, 0.0, 0.0], [0.0, 10.88, 0.0], [0.0, 0.0, 29.924]], "sites_fractional": [["Si", 0.9634, 0.9809, 0.4587], ["Si", 0.2836, 0.2556, 0.4525], ["Si", 0.9921, 0.4676, 0.4558], ["Si", 0.2649, 0.7813, 0.4567], ["Si", 0.4975, 0.9649, 0.4522], ["Si", 0.7637, 0.2782, 0.4607], ["Si", 0.4791, 0.4707, 0.454], ["Si", 0.7685, 0.7723, 0.451], ["Si", 0.13, 0.3619, 0.4098], ["Si", 0.3911, 0.1176, 0.4087], ["Si", 0.1178, 0.8821, 0.4123], ["Si", 0.3686, 0.6247, 0.4142], ["Si", 0.6262, 0.3741, 0.4095], ["Si", 0.8653, 0.127, 0.4136], ["Si", 0.6276, 0.8649, 0.4028], ["Si", 0.8853, 0.6219, 0.4135], ["Si", 0.9964, 0.2442, 0.3648], ["Si", 0.2491, 0.0014, 0.365], ["Si", 0.0022, 0.7506, 0.3651], ["Si", 0.2481, 0.4988, 0.3652], ["Si", 0.5042, 0.2493, 0.3628], ["Si", 0.7495, 0.0036, 0.3632], ["Si", 0.4939, 0.7407, 0.3631], ["Si", 0.7532, 0.5036, 0.3653], ["Si", 0.125, 0.125, 0.3181], ["Si", 0.375, 0.375, 0.3181], ["Si", 0.125, 0.625, 0.3181], ["Si", 0.375, 0.875, 0.3181], ["Si", 0.625, 0.125, 0.3181], ["Si", 0.875, 0.375, 0.3181], ["Si", 0.625, 0.625, 0.3181], ["Si", 0.875, 0.875, 0.3181], ["Si", 0.0, 0.0, 0.2727], ["Si", 0.25, 0.25, 0.2727], ["Si", 0.0, 0.5, 0.2727], ["Si", 0.25, 0.75, 0.2727], ["Si", 0.5, 0.0, 0.2727], ["Si", 0.75, 0.25, 0.2727], ["Si", 0.5, 0.5, 0.2727], ["Si", 0.75, 0.75, 0.2727], ["Si", 0.125, 0.375, 0.2272], ["Si", 0.375, 0.125, 0.2272], ["Si", 0.125, 0.875, 0.2272], ["Si", 0.375, 0.625, 0.2272], ["Si", 0.625, 0.375, 0.2272], ["Si", 0.875, 0.125, 0.2272], ["Si", 0.625, 0.875, 0.2272], ["Si", 0.875, 0.625, 0.2272], ["Si", 0.0, 0.25, 0.1818], ["Si", 0.25, 0.0, 0.1818], ["Si", 0.0, 0.75, 0.1818], ["Si", 0.25, 0.5, 0.1818], ["Si", 0.5, 0.25, 0.1818], ["Si", 0.75, 0.0, 0.1818], ["Si", 0.5, 0.75, 0.1818], ["Si", 0.75, 0.5, 0.1818], ["Si", 0.125, 0.125, 0.1363], ["Si", 0.375, 0.375, 0.1363], ["Si", 0.125, 0.625, 0.1363], ["Si", 0.375, 0.875, 0.1363], ["Si", 0.625, 0.125, 0.1363], ["Si", 0.875, 0.375, 0.1363], ["Si", 0.625, 0.625, 0.1363], ["Si", 0.875, 0.875, 0.1363], ["Si", 0.999, 0.0021, 0.0896], ["Si", 0.2484, 0.253, 0.0883], ["Si", 0.0007, 0.5027, 0.0886], ["Si", 0.2487, 0.7505, 0.0913], ["Si", 0.4999, 0.9977, 0.0885], ["Si", 0.7425, 0.2559, 0.0955], ["Si", 0.4987, 0.5013, 0.0904], ["Si", 0.7552, 0.7486, 0.0883], ["Si", 0.1271, 0.3824, 0.041], ["Si", 0.3718, 0.1259, 0.042], ["Si", 0.1293, 0.8742, 0.0429], ["Si", 0.3699, 0.6234, 0.0453], ["Si", 0.6235, 0.3726, 0.0466], ["Si", 0.8657, 0.1394, 0.0514], ["Si", 0.63, 0.8712, 0.0421], ["Si", 0.8776, 0.6236, 0.0388], ["Si", 0.9699, 0.2771, 0.0036], ["Si", 0.2798, 0.9754, 0.9956], ["Si", 0.032, 0.7282, 0.9937], ["Si", 0.2426, 0.5207, 0.9927], ["Si", 0.5212, 0.2307, 0.9995], ["Si", 0.7306, 0.0345, 0.0035], ["Si", 0.4802, 0.759, 0.9996], ["Si", 0.7639, 0.4684, 0.9984], ["Ti", 0.0942, 0.4047, 0.5545], ["Ti", 0.2466, 0.2229, 0.7043], ["Hf", 0.518, 0.0202, 0.8353], ["O", 0.1012, 0.2747, 0.6803], ["N", 0.0023, 0.5176, 0.7004], ["O", 0.3642, 0.4234, 0.6366], ["O", 0.778, 0.4169, 0.8294], ["O", 0.1036, 0.6481, 0.8645], ["O", 0.0797, 0.874, 0.8446], ["O", 0.3708, 0.6287, 0.8487], ["N", 0.8766, 0.3779, 0.9745], ["N", 0.5812, 0.9967, 0.4994], ["N", 0.3975, 0.9279, 0.7034], ["Hf", 0.3906, 0.2653, 0.8897], ["Hf", 0.5546, 0.1394, 0.5416], ["Hf", 0.3016, 0.7782, 0.6651], ["Ti", 0.9216, 0.4078, 0.7371], ["O", 0.3776, 0.87, 0.6137], ["O", 0.3802, 0.3646, 0.4707], ["O", 0.7242, 0.7839, 0.7342], ["Ti", 0.6688, 0.2569, 0.7038], ["N", 0.3158, 0.4948, 0.942], ["Ti", 0.0794, 0.6049, 0.644], ["O", 0.502, 0.437, 0.8824], ["Ti", 0.787, 0.5849, 0.8201], ["O", 0.2947, 0.8289, 0.8958], ["O", 0.6138, 0.8815, 0.6587], ["O", 0.4121, 0.1051, 0.5848], ["Hf", 0.7263, 0.2395, 0.8275], ["O", 0.62, 0.2564, 0.7621], ["O", 0.0335, 0.1722, 0.9736], ["O", 0.6257, 0.1157, 0.6711], ["O", 0.0037, 0.3709, 0.8814], ["O", 0.5561, 0.5131, 0.5007], ["Hf", 0.8385, 0.4055, 0.9049], ["Ti", 0.3669, 0.2818, 0.6046], ["Ti", 0.6235, 0.4206, 0.5525], ["O", 0.8589, 0.9225, 0.5898], ["O", 0.2263, 0.2979, 0.5709], ["O", 0.0487, 0.4897, 0.6033], ["O", 0.472, 0.2994, 0.9531], ["Ti", 0.7727, 0.0219, 0.6353], ["N", 0.4047, 0.8898, 0.9799], ["O", 0.561, 0.8852, 0.8739], ["O", 0.912, 0.9535, 0.7724], ["O", 0.1612, 0.9379, 0.5643], ["Ti", 0.2979, 0.9926, 0.7548], ["O", 0.5836, 0.5709, 0.5853], ["O", 0.1805, 0.8716, 0.761], ["O", 0.4428, 0.7323, 0.7614], ["O", 0.363, 0.1591, 0.7528], ["Hf", 0.1297, 0.1225, 0.5452], ["Ti", 0.0352, 0.9365, 0.7227], ["O", 0.2014, 0.7507, 0.5048], ["N", 0.5089, 0.3169, 0.571], ["O", 0.8721, 0.3824, 0.4686], ["N", 0.1777, 0.7251, 0.6081], ["O", 0.8187, 0.9961, 0.9625], ["O", 0.1441, 0.8875, 0.673], ["N", 0.9897, 0.8002, 0.946], ["O", 0.8356, 0.5937, 0.8836], ["O", 0.2018, 0.0022, 0.9492], ["Ti", 0.1656, 0.494, 0.7342], ["O", 0.8064, 0.5258, 0.7515], ["O", 0.7344, 0.6413, 0.658], ["N", 0.4907, 0.6889, 0.9441], ["O", 0.8389, 0.8853, 0.8593], ["O", 0.4078, 0.7168, 0.5417], ["O", 0.9119, 0.2083, 0.8194], ["Ti", 0.4522, 0.8429, 0.9196], ["Ti", 0.8318, 0.2638, 0.5656], ["O", 0.3006, 0.3373, 0.8288], ["O", 0.9597, 0.7231, 0.6467], ["O", 0.4902, 0.4895, 0.7692], ["Hf", 0.7488, 0.8604, 0.7981], ["O", 0.5798, 0.3856, 0.6854], ["O", 0.378, 0.8794, 0.467], ["O", 0.0664, 0.4934, 0.5029], ["O", 0.647, 0.6841, 0.8169], ["N", 0.4767, 0.6802, 0.6748], ["N", 0.8388, 0.1743, 0.6222], ["O", 0.8394, 0.2793, 0.7083], ["N", 0.8997, 0.704, 0.8069], ["O", 0.014, 0.0505, 0.5032], ["O", 0.3549, 0.1754, 0.6601], ["O", 0.0215, 0.0468, 0.8952], ["O", 0.4043, 0.0738, 0.8913], ["Hf", 0.4698, 0.0156, 0.6437], ["N", 0.3031, 0.3812, 0.7285], ["O", 0.2147, 0.2098, 0.8898], ["Hf", 0.0004, 0.9997, 0.9562], ["Ti", 0.5005, 0.4953, 0.9359], ["N", 0.9959, 0.2703, 0.5493], ["Hf", 0.2171, 0.0165, 0.8766], ["Hf", 0.0391, 0.8908, 0.6173], ["O", 0.7146, 0.0502, 0.8222], ["Ti", 0.6077, 0.7098, 0.6328], ["N", 0.8516, 0.8833, 0.479], ["Hf", 0.4334, 0.4947, 0.6907], ["Hf", 0.947, 0.0303, 0.8335], ["Ti", 0.5575, 0.6724, 0.536], ["Hf", 0.9457, 0.7476, 0.8834], ["O", 0.1235, 0.1035, 0.8217], ["O", 0.3424, 0.98, 0.8154], ["O", 0.5736, 0.9236, 0.7755], ["O", 0.622, 0.1266, 0.9847], ["Ti", 0.4826, 0.6288, 0.8041], ["O", 0.1579, 0.0774, 0.727], ["O", 0.7414, 0.2566, 0.8918], ["O", 0.2289, 0.6032, 0.6853], ["N", 0.7067, 0.2545, 0.5157], ["O", 0.6317, 0.7921, 0.5749], ["O", 0.0608, 0.3819, 0.7737], ["Ti", 0.9829, 0.1611, 0.6571], ["Hf", 0.0862, 0.741, 0.7961], ["Hf", 0.8561, 0.6676, 0.7074], ["O", 0.1458, 0.6335, 0.9745], ["O", 0.6806, 0.739, 0.4959], ["Hf", 0.2576, 0.6456, 0.8993], ["O", 0.2398, 0.1765, 0.4958], ["N", 0.9217, 0.0006, 0.6753], ["Ti", 0.2605, 0.7976, 0.5611], ["O", 0.0005, 0.7694, 0.7311], ["O", 0.0772, 0.089, 0.6142], ["O", 0.1927, 0.6004, 0.7766], ["O", 0.6579, 0.0448, 0.5825], ["O", 0.7751, 0.4092, 0.5815], ["Hf", 0.1038, 0.2852, 0.8371], ["Ti", 0.5437, 0.8289, 0.723], ["Hf", 0.7277, 0.9048, 0.5345], ["O", 0.5174, 0.2179, 0.8372], ["O", 0.6775, 0.4928, 0.9528], ["Hf", 0.4284, 0.314, 0.7816]]}, "definitions": "The barrier for holes is the channel's valence edge less the insulator's, and that for electrons is the insulator's conduction edge less the channel's. By our own rule, the glass's valence edge passes over one filled level for every 20 anions, which in oxides usually puts it 0.2 to 0.7 eV under the highest, and with nitrogen can put it further. Its conduction edge passes over up to as many empty levels that are spread over fewer than ten atoms.", "notes_on_the_results": {"why_null": "Most of this design's stacks have no gap, so charge can cross their interfaces and pin the line-up. The mean barriers are left null, as are those of each stack with no gap."}, "run_times": ["r²SCAN and HSE06 on the channel's crystal in our DFT code (8 atoms): 26 s on 16 vCPUs (Intel Xeon).", "melt, quench and vibrations of the glass with PET-MAD, 6 runs (107 atoms): 1,925 to 3,617 s each on 4 vCPUs (AMD EPYC).", "r²SCAN relaxation of the glass in our DFT code, 6 runs (107 atoms): 217 to 420 s each on 16 vCPUs (AMD EPYC).", "levels of the glass in our DFT code, once with HSE06 and twice with dielectric-dependent PBE0, 6 runs (107 atoms): 442 to 1,060 s each on 16 vCPUs (AMD EPYC, Intel Xeon).", "melt and quench of the insulator on the channel with PET-MAD, 10 runs (221 atoms): 563 to 1,511 s each on 16 vCPUs (AMD EPYC, Intel Xeon).", "r²SCAN relaxation of the stack in our DFT code, 10 runs (221 atoms): 122 to 383 s each on 16 vCPUs (AMD EPYC, Intel Xeon)."]}